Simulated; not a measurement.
{"formula": "Hf2CrIn", "space_group": "P4/mmm", "property": "magnetic ground state among collinear orders", "method": {"name": "r²SCAN", "program": "dft", "known_error": "On metals of V to Ni other than oxides and halides in our tests, it told rightly whether a magnet has a net moment or is an antiferromagnet in 82 of 96, made strong magnets' net moments 14% too large on average, and gave moments to 13 of 22 that have no magnetic order. Its competing phases and elements may have used any of our builds. Put on one zero, their energies agreed within 0.13 meV per atom in nine of ten, but about one magnetic run in fifty ended in another state."}, "notes": ["The moments are spins alone, and a site's is that within a sphere whose radius is about 0.4 of its atom's shortest bond.", "The values with spin–orbit coupling rest on a further run, with no atom moved and the spins started along c. All the others leave it out.", "r²SCAN puts the magnetic metals Cr, Fe and Co too low in energy beside many of their compounds, so one that has been made can seem unstable, most of all where that element is among its competing phases.", "Plain r²SCAN's moments in the antiferromagnetic metals that we tested were about right where the measured ones are large, but 1 to 2 μB too high where those are about 2 μB or less. Plain r²SCAN also gives moments, small or large, to many metals that have no magnetic order."], "caution": "Some of these results are doubtful; see the notes after them.", "structure": {"cell": {"a": 3.327, "c": 6.877}, "sites": [["Hf", "2g", 0, 0, 0.2163], ["Cr", "1c", 0.5, 0.5, 0], ["In", "1d", 0.5, 0.5, 0.5]], "relaxed_in": "r²SCAN", "starting_structure": "a calculated one from the Alexandria database"}, "values": {"magnetic_order": "antiferromagnetic", "kind_of_order_is_decided_in_this_method": true, "net_moment_μB_per_formula_unit": 0.0, "site_moments_μB": {"Hf": [0.17, -0.17], "Cr": [0.81, -0.81]}, "with_spin_orbit": {"sizes_of_spin_moments_μB": {"Hf": 0.15, "Cr": 0.78}}, "without_it_on_the_same_k_points": {"sizes_of_spin_moments_μB": {"Hf": 0.15, "Cr": 0.78}}, "list_of_orders": [{"order": "the ground state's order (spins opposed in none of the Cr–Cr pairs at 3.32 Å and all at 6.93 Å)", "energy_meV_per_magnetic_atom": -5.9}, {"order": "spins opposed in none of the Cr–Cr pairs at 3.32 Å and half at 6.93 Å", "energy_meV_per_magnetic_atom": -2.6}, {"order": "parallel spins", "energy_meV_per_magnetic_atom": 0}, {"order": "spins opposed in 1/4 of the Cr–Cr pairs at 3.32 Å and all at 6.93 Å (0.6 μB on Cr)", "energy_meV_per_magnetic_atom": 21}, {"order": "spins opposed in all of the Cr–Cr pairs at 3.32 Å and none at 6.93 Å (0.3 μB on Cr)", "energy_meV_per_magnetic_atom": 32}]}, "ground_state": {"method": "r²SCAN", "program": "dft", "energy_above_hull_meV_per_atom": 104}, "notes_on_the_results": {"notes": ["By their coarse meshes of k-points, the list's energies can be several meV off.", "Spins are parallel out to 6.65 Å, and opposed in all of the Cr–Cr pairs at 6.88 Å and in none at 7.44 Å. The spins form alternating (001) layers, 6.9 Å apart.", "This is the lowest state found from 13 collinear starts. The list's distances and energies, per Cr, are from rougher runs with fewer k-points, on the structure relaxed from parallel spins. With the two compared states relaxed and with the full k-points, this state lies 6.4 meV per Cr below parallel spins. The list leaves out further states, from +26 up."]}}